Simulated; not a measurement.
{"formula": "CoPt4Cu", "space_group": "P4/mmm", "property": "electric field gradients and quadrupole couplings", "method": {"name": "r²SCAN", "program": "dft", "known_error": "These runs use the DFT code's usual PAW data, as the ground state did."}, "notes": ["The gradients are for atoms at rest. Vzz is the tensor's principal value of largest size. A coupling is the size of eQVzz/h, for the isotope's tabulated quadrupole moment Q (Stone, IAEA, INDC(NDS)-0833, 2021). A site's number counts its element's sites in the structure's order.", "Spin–orbit coupling is left out, which can move the gradients at and beside Pt. In our tests it moved some heavy elements' by next to nothing, and Bi's in Bi₂Se₃ by over half.", "The gradients are those of the magnetic state, whose order, uneven filling of the orbitals or slight distortion can give a site a gradient or an asymmetry that the structure's symmetry forbids. Where it makes a site's atoms differ, the largest is given. An NQR line leaves out the hyperfine field of that order, which would split it.", "The remaining notes are on the crystal's structure and ground state.", "r²SCAN puts the magnetic metals Cr, Fe and Co too low in energy beside many of their compounds, so one that has been made can seem unstable, most of all where that element is among its competing phases.", "r²SCAN can give a metal moments that are too large, or that the real one lacks, and can choose the wrong order."], "caution": "Some of these results are doubtful; see the notes after them.", "structure": {"cell": {"a": 2.725, "c": 11.326}, "sites": [["Co", "1a", 0, 0, 0], ["Pt", "2g", 0, 0, 0.3406], ["Pt", "2h", 0.5, 0.5, 0.1574], ["Cu", "1d", 0.5, 0.5, 0.5]], "relaxed_in": "r²SCAN", "starting_structure": "a calculated one from the Alexandria database"}, "values": {"sites": {"Co": {"Vzz_1e21_V_per_m2": -6.48, "asymmetry": 0.0, "isotope": "59Co", "quadrupole_coupling_size_MHz": 65.8, "highest_NQR_line_MHz": 14.1}, "Pt1": {"Vzz_1e21_V_per_m2": 3.42, "asymmetry": 0.0, "Vzz_axis": "along c"}, "Pt2": {"Vzz_1e21_V_per_m2": 3.7, "asymmetry": 0.0, "Vzz_axis": "along c"}, "Cu": {"Vzz_1e21_V_per_m2": -1.14, "asymmetry": 0.0, "isotope": "63Cu", "quadrupole_coupling_size_MHz": 6.04, "highest_NQR_line_MHz": 3.02}}}, "ground_state": {"method": "r²SCAN", "program": "dft", "energy_above_hull_meV_per_atom": 23, "magnetic_order": "antiferromagnetic"}, "notes_on_the_results": {"notes": ["By Löwdin's projections in the DFT code, Pt1's d orbitals hold 9.08 electrons, and dxy + dx²−y² − (dxz + dyz)/2 − dz² is −0.10, with z along the axis of Vzz; Pt2's d orbitals hold 9.00 electrons, and dxy + dx²−y² − (dxz + dyz)/2 − dz² is −0.04, with z along the axis of Vzz. These counts move charge from anions to cations, so they compare only between sites with like neighbours, and to about 0.03 electron. A positive imbalance makes Vzz more positive, but uneven p orbitals, which aren't counted, often outweigh it.", "The gradient at Pt1 and Pt2 is what is left of large parts that cancel.", "At Co and Cu, a coarser mesh of k-points may change the gradient by up to a quarter, or by 0.04 × 10²¹ V/m² where it is small.", "We haven't compared a gradient at Pt1 and Pt2 with measurement, so the known error doesn't cover it."]}, "run_times": {"this_property": ["r²SCAN single point with electric field gradients (12 atoms, 1,156 k-points, spin-polarised): 94 s on 16 vCPUs (Intel Xeon).", "r²SCAN single point with electric field gradients on a coarser k-mesh as a check (12 atoms, 676 k-points, spin-polarised): 3.3 min on 4 vCPUs (Intel Xeon).", "r²SCAN single point (12 atoms, 648 k-points, spin-polarised): 45 s on 16 vCPUs (AMD EPYC).", "Together these used 50 vCPU-minutes."]}}